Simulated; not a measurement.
{"formula": "LaIrPd", "space_group": "Imma", "property": "optical response and colour of a metal", "method": {"name": "r²SCAN", "program": "dft", "known_error": "In our tests on 21 metals, its reflectance near 633 nm missed the measured one by 4 percentage points in the median, but by 19 to 28 in copper, TiN and AuAl₂, and in an earlier test by 38 in VN."}, "notes": ["The spectrum is that of independent particles, without local fields or spin–orbit coupling. The free electrons' damping isn't calculated, but taken as 0.1 eV. The transitions between bands are smeared by 0.1 eV, and their lifetimes, which would smooth peaks and dips, are left out.", "A reflectance is a flat surface's at normal incidence, and the colour is that of its mirror reflection in daylight. They and ε are means over polarisations. The film is free-standing and has that mean ε, and the sunlight is AM1.5G. The sphere is far smaller than the wavelength, and a value for a range is a mean over photon energy.", "r²SCAN misplaces the f levels of La, so the transitions from or to them are unreliable.", "The lowest plasmon is taken as the first energy at which ε₁ rises through zero with an ε₂ under 2, or under 5 if that zero is sharp. The strongest peak of energy loss can lie far higher. Over 8 eV ε₁ often grazes zero, so the plasmon can be many eV wide, and another zero could have counted. Its energy hasn't been tested against measurement."], "structure": {"cell": {"a": 5.427, "b": 5.477, "c": 7.803}, "sites": [["La", "4e", 0, 0.25, 0.6281], ["Ir", "4a", 0, 0, 0], ["Pd", "4c", 0.25, 0.25, 0.25]], "relaxed_in": "r²SCAN", "starting_structure": "a calculated one from the Alexandria database"}, "values": {"unscreened_plasma_energy_of_free_electrons_eV": 3.46, "least_unscreened_plasma_energy_over_polarisations_eV": 3.16, "polarisation_of_plasmon_and_onset": "along b", "lowest_plasmon_eV": 10.73, "interband_onset_eV": null, "reflectance_percent": {"450 nm": 51, "550 nm": 55, "633 nm": 59, "650 nm": 60}, "permittivity_at_633_nm": {"ε1": -3.8, "ε2": 24}, "interband_ε2": {"0.5 eV": 57, "0.75 eV": 34, "1 eV": 33, "1.25 eV": 38, "1.5 eV": 42, "2 eV": 23, "3 eV": 17, "5 eV": 8.9}, "plasmonic_quality_−ε1/ε2_at_633_nm": 0.16, "colour_CIELAB": {"L*": 79, "a*": 1, "b*": 4, "C*": 4}, "sunlight_absorbed_by_an_opaque_piece_percent": 41, "daylight_through_a_10_nm_film_percent": 21, "width_of_hyperbolic_range_eV": 0.0, "absorption_of_a_small_sphere_in_water_um2_per_um3": {"400 to 700 nm": 13, "700 to 1350 nm": 3.5}, "mean_interband_ε2_from_800_to_2500_nm": 39}, "ground_state": {"method": "r²SCAN", "program": "dft", "energy_above_hull_meV_per_atom": 64, "magnetic_order": "none"}, "notes_on_the_results": {"notes": ["The free electrons' plasma energy is 3.46 eV (3.5 along a, 3.7 along b and 3.2 along c). The plasmon is given for light polarised along b, where the crystal conducts best. That polarisation's ε₁ first rises through zero at 0.79 eV, but with an ε₂ of 40 that is too damped to count as a plasmon. The lowest zero that is sharp, or has little loss, is the plasmon at 10.73 eV.", "Up to 8 eV, the mean ε₂ of the transitions between bands has a local peak of 44 at 1.4 eV. For light polarised along b, the ε₂ of the transitions between bands is already over 1 at 0.3 eV, the lowest energy that is looked at, so no onset is given. A clear window, in which it stays under 1 just above the plasmon, is looked for only where the plasmon lies under 5 eV.", "At 633 nm, by axis, ε is 1.9 + 23i along a, −4.1 + 20i along b and −9.1 + 28i along c. Depending on the polarisation, it reflects 55% along a, 58% along b and 65% along c, a contrast of 11 points by the unrounded values.", "The absorption of a small sphere of it in water has no strong, clear peak between 0.5 and 5 eV, but rises to 60 μm² per μm³ by 5 eV. The sphere's plasmon needs ε₁ near −3.5 and a small ε₂.", "From 1.38 eV to 2.90 eV, ε₁ is negative for one polarisation and positive for another, and that is the widest of several such stretches. But to count as hyperbolic it has to be larger in size than ε₂ in both, and no such range is 0.05 eV wide. Within that stretch it comes nearest at 2.32 eV, where ε is 5.1 + 21i along a, −1.4 + 19i along b and −5.0 + 19i along c."]}, "run_times": {"this_property": ["r²SCAN single point with independent-particle optics (6 atoms, 8×8×8 k-mesh, 126 bands, k·p interpolation between the k-points): 1.7 min on 4 vCPUs (AMD EPYC)."]}}